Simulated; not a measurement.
{"formula": "Sn3GeTe4", "space_group": "R3m", "property": "relaxed structure and formation energy", "method": {"name": "r²SCAN+rVV10", "program": "our DFT code", "known_error": "On compounds with a large volume per atom in our tests, it missed measured formation enthalpies by 0.06 eV per atom and volumes by 1.7% on average. Its competing phases and elements may have used one too. Put on one zero, their energies agreed within 0.13 meV per atom in nine of ten, but about one magnetic run in fifty ended in another state."}, "notes": ["A learned potential took the relaxation's first steps, and DFT finished it. No distortion of lower symmetry was looked for, except any that an order of spins or orbitals brings, so the crystal may be unstable against one.", "The values with spin–orbit coupling rest on a further run, with no atom moved. All the others leave it out. In our tests on six compounds, our DFT code and VASP differed by 0.01 eV per atom on average in the coupling's effect on the formation energy.", "The hull is built from a list of measured and predicted phases of these elements, in the same method. Most of those were relaxed by a learned potential and then loosely by DFT, which in a few left the potential's cell as it was.", "A label such as Te1 counts that element's sites, in the structure's order.", "The formation energy is relative to grey Sn, diamond Ge and trigonal Te.", "Our list of phases has no other structure of this formula, so none was compared.", "Its two gaps alone don't show whether spin–orbit coupling has inverted the bands.", "With spin–orbit coupling a gap in r²SCAN+rVV10 is usually too narrow, unless the bands are inverted, so it needn't be nearer the real one than the gap without."], "caution": "Some of these results are doubtful; see the notes after them.", "values": {"formation_energy_eV_per_atom": -0.211, "energy_above_hull_meV_per_atom": 19, "cohesive_energy_eV_per_atom": 3.27, "band_gap_eV": 0.24, "gap_is_direct": true, "least_direct_gap_eV": 0.24, "density_g_per_cm3": 6.25, "volume_Å3_per_atom": 31.18, "magnetic_order": "none", "formation_energy_with_spin_orbit_eV_per_atom": -0.199, "band_gap_with_spin_orbit_eV": 0.08, "least_direct_gap_with_spin_orbit_eV": 0.08, "dimensions_of_bonding": 3, "is_polar": true, "nearest_neighbours_Å": {"Ge–Te": 2.84, "Sn–Te": 3.05}, "neighbours": {"Sn": "6 Te at 3.05 to 3.26 Å [SnTe₆ octahedron, angles 82 to 96°]", "Ge": "3 Te at 2.84 Å [GeTe₃ trigonal pyramid]", "Te1": "6 Sn (3 at 3.05 and 3 at 3.26 Å)", "Te2": "1 Ge at 2.84 Å and 4 Sn (2 at 3.07 and 2 at 3.24 Å)"}, "lowest_mixture_of_other_formulas": [{"formula": "SnTe", "space_group": "Fm-3m", "share_of_atoms": 0.75, "formation_energy_eV_per_atom": -0.283, "structure_is_from": "the Materials Project"}, {"formula": "GeTe", "space_group": "R-3m", "share_of_atoms": 0.25, "formation_energy_eV_per_atom": -0.069, "structure_is_from": "Alexandria"}], "energy_above_that_mixture_meV_per_atom": 19}, "structure": {"cell": {"a": 8.819, "c": 11.111}, "sites": [["Sn", "9b", 0.1669, 0.8331, 0], ["Ge", "3a", 0, 0, 0.6442], ["Te", "3a", 0, 0, 0.1822], ["Te", "9b", 0.1613, 0.8387, 0.518]], "relaxed_in": "r²SCAN+rVV10", "before_relaxation": {"source": "an ordered model of a disordered alloy, made by putting other elements into a structure from the Materials Project or the Crystallography Open Database and relaxing it with the learned potential PET-OMat", "space_group": "R3m", "cell": {"a": 8.897, "c": 11.354}, "sites": [["Sn", "9b", 0.1668, 0.8332, 0], ["Ge", "3a", 0, 0, 0.6454], ["Te", "3a", 0, 0, 0.1838], ["Te", "9b", 0.1609, 0.8391, 0.5203]]}}, "repeats": [{"of": "relaxation and ground state", "report": ["VASP relaxed Sn₃GeTe₄ again in r²SCAN+rVV10, from our DFT code's structure but with its own starting spins, with VASP's own PAW files and energies of the elements. Our DFT code's values are in brackets.", "It has space group R3m, with a = 8.833 Å (8.819 Å), c = 11.130 Å (11.111 Å), and no atom shifted by more than 0.015 Å within the cell.", "Formation energy: −0.214 eV per atom (−0.211).", "Volume: 31.33 Å³ per atom (31.18).", "Gap: 0.23 eV (0.24)."], "run_times": {"this_calculation": ["The learned potential PET-OMat, finite-difference Hessian to precondition DFT's relaxation, 2 runs (8 atoms): 10 s each on 4 vCPUs (Intel Xeon)."]}}], "notes_on_the_results": {"notes": ["With a gap as narrow as this crystal's, r²SCAN+rVV10 can put the wrong valley lowest, as it does in Ge.", "No moments survive from a start with parallel spins.", "The band gap is direct, at the zone-boundary point k = (0, 0, 1.5). Here k is in the reciprocal axes of the conventional cell.", "In r²SCAN+rVV10, a gap as narrow as this crystal's is often half the real one, or less."]}, "run_times": {"relaxation_and_ground_state": ["The learned potential PET-MAD, first guess at the structure, which DFT may not use (8 atoms): 10 s on 4 vCPUs (Intel Xeon).", "Our DFT code, r²SCAN+rVV10 single point, 2 runs (8 atoms): 9 s (54 k-points) and 18 s (50 k-points, spin-polarised) on 4 vCPUs (Intel Xeon 6975P-C).", "Our DFT code, r²SCAN+rVV10 relaxation, 2 runs (8 atoms): 32 s (175 k-points, 5 steps) and 34 s (108 k-points, 8 steps) on 4 vCPUs (Intel Xeon 6975P-C).", "Our DFT code, r²SCAN+rVV10 single point with band energies, 3 runs (8 atoms, 108 k-points): from 10 s (bands at 3 k-points) to 37 s (bands at 70 k-points) on 4 vCPUs, summing to 60 s.", "Our DFT code, r²SCAN+rVV10+SOC single point with band energies, 2 runs (8 atoms, 54 k-points): 22 s (bands at 10 k-points) and 26 s (with a search for the band edges over many further k-points) on 4 vCPUs (Intel Xeon 6975P-C).", "Together these used 14 vCPU-minutes."]}}